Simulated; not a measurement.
{"series": "Ge adatoms on faces of Ni", "what_changes": "the face", "about": "These values are gathered from the members' own records, and the series may have further members that aren't given here. A pair of members is compared in the methods that have both. The methods disagree on it if two put it in opposite orders, each by more than any stated margin, and it's otherwise too close to tell if one is within that margin. Signs are counted likewise. A percentage is null where the mean size is within the margin. Agreement between methods doesn't show that they're right.", "quantities": [{"quantity": "barrier for hopping, in the easiest direction, in eV", "methods_and_checks": ["Plane-wave PAW in the DFT code. Sites and paths were searched on a learned potential that was corrected to each member's first method, and were converged in every semilocal one, while any hybrid's values are single points. A barrier for hopping is the highest saddle on the lowest route that was found from the adatom's lowest site to a copy of it, less that site's energy. On flat faces, mostly of metals, r²SCAN+rVV10's barriers have a median error of 26% against 87 measurements, which misses our mark of 20%."], "members": [{"member": "Ni(100)", "RPBE": 0.665, "r²SCAN+rVV10": 0.773}, {"member": "Ni(111)", "RPBE": 0.088, "r²SCAN+rVV10": 0.113}], "agreement": {"margin": 0.02, "r²SCAN+rVV10 against RPBE": {"on_each_member's_sign": {"agree": 2, "disagree": 0}, "on_each_pair's_order": {"agree": 1, "disagree": 0}, "mean_difference": 0.0665, "mean_absolute_difference_as_percent_of_the_mean_size": 17.7, "mean_absolute_difference_in_changes_between_members_as_percent_of_their_mean_size": 14.4}}}, {"quantity": "adsorption energy, in eV", "methods_and_checks": ["Plane-wave PAW in the DFT code. Sites and paths were searched on a learned potential that was corrected to each member's first method, and were converged in every semilocal one, while any hybrid's values are single points. An adsorption energy is from the clean slab and the free atom, and is negative where the atom binds. Against 26 measured adsorption energies of metal atoms, nearly all on metals, r²SCAN+rVV10's median error is 26% (0.53 eV; always guessing the measured median gives 15%), and it binds too strongly in 21. That misses our mark of 10%."], "members": [{"member": "Ni(100)", "RPBE": -4.552, "r²SCAN+rVV10": -5.383}, {"member": "Ni(111)", "RPBE": -4.085, "r²SCAN+rVV10": -4.837}], "agreement": {"margin": 0.02, "r²SCAN+rVV10 against RPBE": {"on_each_member's_sign": {"agree": 2, "disagree": 0}, "on_each_pair's_order": {"agree": 1, "disagree": 0}, "mean_difference": -0.792, "mean_absolute_difference_as_percent_of_the_mean_size": 18.3, "mean_absolute_difference_in_changes_between_members_as_percent_of_their_mean_size": 16.9}}}]}